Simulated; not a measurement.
{"formula": "Cu4ZrSe4", "space_group": "I-42m", "property": "piezoelectric response", "method": {"name": "r²SCAN, from the Berry phases and stresses of strained cells, the Born charges and the vibrations at Γ, at 0 K", "program": "dft", "known_error": "In our tests of r²SCAN on three crystals like wurtzite, d₃₃ was 2 to 20% from the measured one, and a soft crystal's coefficients, or those whose electrons' and atoms' parts largely cancel, can be much further off."}, "notes": ["The coefficients are the independent ones of one domain, in Voigt's notation, with x along a and y in the plane of a and b. e is for a held strain, and d for a free crystal. Both change sign in the inverted crystal.", "The remaining notes are on the crystal's structure and ground state.", "r²SCAN puts Cu's and Ag's filled d levels too high, so such a compound's gap is typically 0.6 to 1.1 eV too narrow, and can close."], "structure": {"cell": {"a": 5.722, "c": 11.45}, "sites": [["Cu", "4c", 0, 0.5, 0], ["Cu", "4e", 0, 0, 0.2463], ["Zr", "2a", 0, 0, 0], ["Se", "8i", 0.2439, 0.2439, 0.3722]], "relaxed_in": "r²SCAN", "starting_structure": "a calculated one from the Alexandria database"}, "values": {"largest_longitudinal_e_C_per_m2": 0.05, "largest_longitudinal_d_pC_per_N": 0.6, "largest_shear_d_pC_per_N": 2.5, "size_of_hydrostatic_d_pC_per_N": 0.0, "largest_longitudinal_g_mV_m_per_N": 7.2, "largest_thickness_coupling_k2_percent": 0.0, "largest_shear_thickness_coupling_k2_percent": 0.1, "largest_clamped_film_e31f_C_per_m2": 0.1, "largest_harvesting_figure_GPa": 0.11, "e_C_per_m2": {"e14": -0.01, "e36": -0.1}, "d_pC_per_N": {"d14": -0.4, "d36": -2.5}, "elastic_constants_GPa": {"C11": 104, "C12": 43.2, "C13": 51.7, "C33": 101, "C44": 31.9, "C66": 40.2}}, "ground_state": {"method": "r²SCAN", "program": "dft", "energy_above_hull_meV_per_atom": 53, "magnetic_order": "none"}, "notes_on_the_results": {"notes": ["The longitudinal e is largest in size along (x, y, z) = (0.58, 0.58, 0.58), at −0.05 C/m². Of that, −0.10 comes from the electrons with the atoms held, and +0.05 from the atoms' shifts, to which the vibration at 159 cm⁻¹ (70% Cu and 24% Se, by kinetic energy) gives +0.08.", "A plate's most nearly longitudinal thickness vibration has a coupling k² of under 0.1%, however the plate is cut. A shear thickness vibration's k² is up to 0.1%, with the normal along (x, y, z) = (0.69, 0.00, 0.73). Its motion is along (x, y, z) = (0.00, 1.00, 0.00), with an e of 0.06 C/m² in size and a stiffness at zero field of 35.8 GPa. The static permittivity along that normal is 9.7.", "In a film that its substrate holds in the plane, the transverse coefficient e₃₁,f, which is the charge on its faces for a stretch in the plane, is up to 0.10 C/m² in size, with the film's normal along c. With that normal, e₃₁,f is −0.10 C/m² for a stretch along (x, y, z) = (0.71, 0.71, 0.00), against +0.10 for one across that. Of the −0.10, −0.09 comes from the electrons with the atoms held, and −0.01 from the atoms' shifts. The harvesting figure e₃₁,f²/ε is up to 0.11 GPa, with the normal along c, where the film's relative permittivity is 9.6.", "In size, the largest longitudinal d is 0.6 pC/N, along (x, y, z) = (0.58, 0.58, 0.58). The largest voltage coefficient g of a plate with electrodes on its faces, which is d over the free crystal's permittivity, both along its normal, is 7.2 mV m/N, along (x, y, z) = (0.58, 0.58, 0.58). The largest shear coefficient of any cut is 2.5 pC/N in size, with the field along c, and the shear in the plane normal to the field. The crystal isn't polar, so an equal pressure on all sides gives no polarisation."]}, "run_times": {"this_property": ["r²SCAN DFPT Γ-point phonons, permittivity and Born charges with their ground state (9 atoms, 75 k-points, further k-points of its own for the field's response): 43 s on 16 vCPUs (Intel Xeon).", "r²SCAN single point with Berry-phase polarisation, 5 runs (9 atoms, 6×6×6 k-mesh): 29 to 58 s each on 4 vCPUs (Intel Xeon), summing to 3.8 min.", "Together these used 27 vCPU-minutes."]}}